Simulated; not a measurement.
{"formula": "Tm2S3", "space_group": "P2_1/m", "property": "orbital make-up of the electronic states", "method": {"name": "r²SCAN, with Löwdin's projections of the states", "program": "our DFT code", "known_error": "In our tests on 61 crystals, our DFT code and VASP agreed within 0.05 eV on a centre and 1 point on a share nine times in ten, but another choice of orbitals often changes a share by 10 to 60% of itself, and typically moves a centre by 0.1 eV, or by 0.3 for an early metal's d and 0.7 for a metal's p."}, "notes": ["Our DFT code projects the states on free atoms' orbitals, made orthogonal by Löwdin's method, and our own script averages over energy, so counts and shares are approximate.", "A shell's centre is the mean energy of the middle 80% of its filled states, over all its element's atoms, and its marks are the means around their 10% and 90% points. Its count includes its share of the bonds, so a formally empty shell has one too.", "Energies are from the valence-band top, and states are counted down to −17 eV. A shell may have gaps between its marks, so its centre is a mean and needn't be a level. Weight in a distant band can pull a mark far out, and the centre too.", "The shares of the highest filled and the lowest empty state are means over any states that are degenerate with them. Those within 0.3 eV can differ, since a flatter band nearby can outweigh that state.", "The rest of the states lies in shells that aren't named, such as most elements' outer s, or in no orbital, as between the atoms. Most metals' empty p shells aren't projected on, so their neighbours' counts and shares take in part of that weight.", "The d shell of Tm is wide enough to take in part of the neighbours' states, so its weight in the filled states can be too high.", "The remaining notes are on the crystal's structure and ground state.", "Tm is calculated as trivalent, with its 4f electrons held in the core, so their moment and levels are left out. Its PAW file is pslibrary's, regenerated with an added f projector that was set by agreement with VASP.", "Tm's empty 4f level may really lie below the conduction band, and narrow the gap.", "The gap in r²SCAN is typically 20 to 30% too narrow, by our tests."], "caution": "The crystal's structure or ground state is in some doubt; see the notes after the results.", "structure": {"cell": {"a": 10.024, "b": 3.952, "c": 17.429, "beta": 98.64}, "sites": [["Tm", "2e", 0.0128, 0.25, 0.1002], ["Tm", "2e", 0.3112, 0.25, 0.4796], ["Tm", "2e", 0.3124, 0.25, 0.7792], ["Tm", "2e", 0.3759, 0.25, 0.0703], ["Tm", "2e", 0.6699, 0.25, 0.7181], ["Tm", "2e", 0.9516, 0.25, 0.3853], ["S", "2e", 0.1332, 0.25, 0.9693], ["S", "2e", 0.1815, 0.25, 0.319], ["S", "2e", 0.2308, 0.25, 0.6275], ["S", "2e", 0.4475, 0.25, 0.9246], ["S", "2e", 0.4927, 0.25, 0.2323], ["S", "2e", 0.5483, 0.25, 0.576], ["S", "2e", 0.7901, 0.25, 0.8676], ["S", "2e", 0.8624, 0.25, 0.217], ["S", "2e", 0.8843, 0.25, 0.532]], "relaxed_in": "r²SCAN", "starting_structure": "a calculated one from the Materials Project"}, "values": {"filled_shells": {"Tm 5d": {"electrons_per_atom": 1.8, "centre_eV": null, "lower_mark_eV": null, "upper_mark_eV": -1.2}, "S 3p": {"electrons_per_atom": 4.7, "centre_eV": -2.27, "lower_mark_eV": -3.8, "upper_mark_eV": -0.9}}, "shares_within_0.3_eV_of_the_valence_band_top_percent": {"S 3p": 92, "Tm 5d": 6, "the rest": 3}, "shares_within_0.3_eV_of_the_conduction_band_bottom_percent": {"Tm 5d": 80, "S 3p": 9, "the rest": 11}, "shares_of_the_highest_filled_state_percent": {"S 3p": 95, "Tm 5d": 3, "the rest": 3}, "shares_of_the_lowest_empty_state_percent": {"Tm 5d": 79, "S 3p": 7, "the rest": 14}}, "ground_state": {"method": "r²SCAN", "program": "our DFT code", "energy_above_hull_meV_per_atom": 13, "magnetic_order_without_4f_moments": "none"}, "notes_on_the_results": {"notes": ["Part of Tm 5d lies far down, among the s bands, which pull its lower mark down to −11.9 eV, and can pull its centre too, which comes out at −3.80 eV, so neither is given as a value.", "The remaining notes are on the crystal's structure and ground state.", "The crystal lies 13 meV per atom above another structure of this formula, a measured one (COD 1537163) in space group Ia-3."]}, "run_times": {"this_property": ["Our DFT code, r²SCAN single point with density of states (30 atoms, 63 k-points, 336-point k-mesh for the density of states): 1.7 min on 16 vCPUs (AMD EPYC)."]}}